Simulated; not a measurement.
{"formula": "Ca3Te2Se", "space_group": "P-3m1", "property": "electric field gradients and quadrupole couplings", "method": {"name": "r²SCAN+rVV10", "program": "dft", "known_error": "In our tests on 74 crystals, 83 quadrupole couplings of various elements lay typically 10% from the measured ones, and within 25% four times in five, though small ones can be far off."}, "notes": ["The gradients are for atoms at rest. Vzz is the tensor's principal value of largest size. A coupling is the size of eQVzz/h, for the isotope's tabulated quadrupole moment Q (Stone, IAEA, INDC(NDS)-0833, 2021). A site's number counts its element's sites in the structure's order.", "Spin–orbit coupling is left out, which can move the gradients at and beside Te. In our tests it moved some heavy elements' by next to nothing, and Bi's in Bi₂Se₃ by over half.", "The remaining notes are on the crystal's structure and ground state.", "The gap in r²SCAN+rVV10 is typically 20 to 30% too narrow, by our tests.", "With spin–orbit coupling a gap in r²SCAN+rVV10 is usually too narrow, so it needn't be nearer the real one than the gap without."], "structure": {"cell": {"a": 4.382, "c": 10.756}, "sites": [["Ca", "1a", 0, 0, 0], ["Ca", "2d", "1/3", "2/3", 0.3474], ["Te", "2d", "1/3", "2/3", 0.8266], ["Se", "1b", 0, 0, 0.5]], "relaxed_in": "r²SCAN+rVV10", "starting_structure": "a calculated one from the Open Quantum Materials Database"}, "values": {"sites": {"Ca1": {"Vzz_1e21_V_per_m2": -0.23, "asymmetry": 0.0, "Vzz_axis": "along c", "isotope": "43Ca", "quadrupole_coupling_size_MHz": 0.229, "highest_NQR_line_MHz": 0.049}, "Ca2": {"Vzz_1e21_V_per_m2": 0.198, "asymmetry": 0.0, "Vzz_axis": "along c", "isotope": "43Ca", "quadrupole_coupling_size_MHz": 0.195, "highest_NQR_line_MHz": 0.042}, "Te": {"Vzz_1e21_V_per_m2": 2.97, "asymmetry": 0.0}, "Se": {"Vzz_1e21_V_per_m2": -3.44, "asymmetry": 0.0}}}, "ground_state": {"method": "r²SCAN+rVV10", "program": "dft", "energy_above_hull_meV_per_atom": 18, "magnetic_order": "none"}, "run_times": {"this_property": ["r²SCAN+rVV10 single point with electric field gradients (6 atoms, 243 k-points): 9 s on 4 vCPUs (AMD EPYC)."]}}